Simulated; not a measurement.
{"formula": "Gd2Ti4O11", "space_group": "C2/c", "property": "electronic permittivity and Born charges", "method": {"name": "HSE06 perturbation theory, with the ions held, on the structure from r²SCAN, in its magnetic order", "program": "dft", "known_error": "In our tests of HSE06 on 15 magnetic insulators, beside four in which it gave no value or didn't finish, the electronic permittivity was typically 6% from the measured one, and no crystal's mean error was much over 10%, except in two compounds of Eu, whose values were 20 and 51% too high."}, "notes": ["The indices and the reflectance, at normal incidence, hold well below the gap and above the vibrations, and the polarisability is by Clausius and Mossotti's relation. A single permittivity is a mean over directions, and the single index and the reflectance follow from the mean electronic permittivity. The principal indices are listed lowest first, and the birefringence is their spread.", "Tensors have x along a and y in the plane of a and b, and a Born tensor is that of the atom at its site's listed position, with a row for each direction of the field. An element's sites are numbered in the structure's order.", "The structure's stability wasn't tested in HSE06.", "The remaining notes are on the crystal's structure and ground state.", "In a wide-gap oxide of Ti, V, Nb, Ta, Mo or W, the gap in r²SCAN is typically 0 to 15% below the measured edge of absorption, by our tests.", "r²SCAN can choose the wrong magnetic order, or give one to a crystal that really has none."], "caution": "Some of these results are doubtful; see the notes after them.", "values": {"electronic_permittivity": 4.58, "refractive_index": 2.14, "principal_refractive_indices": [2.067, 2.174, 2.177], "birefringence": 0.11, "reflectance_below_the_gap": 0.132, "electronic_polarisability_Å3_per_formula_unit": 26.2, "electronic_permittivity_tensor": [[4.35, 0, -0.17], [0, 4.73, 0], [-0.17, 0, 4.66]], "born_charges_e": [{"site": "Gd", "mean": 4.24, "tensor": [[4.37, -0.56, 0.09], [-0.13, 4.03, -0.46], [0.31, 0.04, 4.32]]}, {"site": "Ti1", "mean": 5.19, "tensor": [[4.6, 0.2, -0.55], [0.18, 5.67, 0.4], [-1.02, 0.77, 5.32]]}, {"site": "Ti2", "mean": 4.67, "tensor": [[3.98, 0.32, -0.31], [0.31, 5.09, 0.66], [-0.05, -0.02, 4.92]]}, {"site": "O1", "mean": -2.6, "tensor": [[-1.65, 0, -0.19], [0, -2.86, 0], [-0.25, 0, -3.29]]}, {"site": "O2", "mean": -2.71, "tensor": [[-2.13, 0.49, -0.26], [0.74, -3.17, 1.44], [-0.34, 1.61, -2.83]]}, {"site": "O3", "mean": -2.53, "tensor": [[-2.48, 1.03, 0.74], [1.11, -2.12, 0.25], [0.85, 0.05, -3.0]]}, {"site": "O4", "mean": -2.61, "tensor": [[-2.03, 0.77, -0.1], [0.81, -3.04, -0.31], [-0.05, -0.09, -2.77]]}, {"site": "O5", "mean": -2.6, "tensor": [[-2.51, 0.03, -0.04], [0.01, -3.18, -0.62], [-0.06, -0.81, -2.12]]}, {"site": "O6", "mean": -2.34, "tensor": [[-2.98, -0.85, 0.52], [-0.88, -1.85, -0.5], [0.48, -0.44, -2.19]]}]}, "structure": {"cell": {"a": 13.386, "b": 5.061, "c": 12.589, "beta": 108.85}, "sites": [["Gd", "8f", 0.1976, 0.0071, 0.0939], ["Ti", "8f", 0.0306, 0.4474, 0.9027], ["Ti", "8f", 0.1123, 0.0592, 0.3096], ["O", "4e", 0, 0.3472, 0.25], ["O", "8f", 0.0462, 0.1395, 0.6671], ["O", "8f", 0.0688, 0.347, 0.0564], ["O", "8f", 0.1401, 0.2748, 0.4416], ["O", "8f", 0.1607, 0.2325, 0.9025], ["O", "8f", 0.2212, 0.1764, 0.2757]], "relaxed_in": "r²SCAN", "starting_structure": "a guess, made by putting other elements into another crystal's structure, and relaxing or resizing it with learned potentials"}, "ground_state": {"method": "r²SCAN", "program": "dft", "energy_above_hull_meV_per_atom": 0, "magnetic_order": "antiferromagnetic", "kind_of_order_is_decided_in_this_method": false}, "notes_on_the_results": {"notes": ["Those differ slightly, which adds to the error of any difference between the runs, and can by itself fail a check.", "The field's k-mesh was a little too coarse. So HSE06's response is corrected by half of the change that PBEsol shows from that mesh to a converged one, since HSE06's electronic permittivity changed by about that share in our tests. Uncorrected, the mean electronic permittivity is 4.55.", "The remaining notes are on the crystal's structure and ground state.", "The magnetic order is undecided, since the lowest states are too close to rank with confidence."]}, "run_times": {"this_property": ["HSE06 single point (34 atoms, 9 k-points, spin-polarised): 70 s on 16 vCPUs (AMD EPYC).", "HSE06 DFPT permittivity and Born charges with their ground state (34 atoms, 9 k-points, spin-polarised): 25 min on 32 vCPUs (AMD EPYC).", "PBEsol single point (34 atoms, 30 k-points, spin-polarised): 83 s on 4 vCPUs (AMD EPYC).", "PBEsol single point (34 atoms, 120 k-points, spin-polarised): 55 s on 16 vCPUs (AMD EPYC).", "PBEsol single point with band energies, 2 runs (34 atoms, 120 k-points, spin-polarised): 66 s (bands at 15 k-points) and 97 s (bands at 62 k-points) on 16 vCPUs (AMD EPYC).", "PBEsol DFPT permittivity and Born charges with their ground state (34 atoms, 9 k-points, spin-polarised): 2.8 min on 16 vCPUs (AMD EPYC).", "PBEsol DFPT permittivity and Born charges with their ground state (34 atoms, 30 k-points, further k-points of its own for the field's response, spin-polarised): 2.5 min on 16 vCPUs (AMD EPYC).", "Together these used 16 vCPU-hours."]}}